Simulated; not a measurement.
{"material": "amorphous Hf₇₀Ti₃₀ oxide", "family": "amorphous high-κ oxides", "design": {"base": "Hf", "second": "Ti", "second_percent": 30, "third": null, "third_percent": 0, "fourth": null, "fourth_percent": 0, "nitrogen": 0}, "nominal_atomic_percent": {"Hf": 23.33, "O": 66.67, "Ti": 10.0}, "method": "One cell of this glass, which learned potentials quenched from the melt and DFT then relaxed. One cell's values scatter about the glass's. Springs kept the hot anions from pairing. So fast a quench leaves more disorder than a real glass has, and the composition may really crystallise or unmix. VASP then calculated the cells in r²SCAN+rVV10 at one k-point, without spin. A cell counts as relaxed if no force is over 0.15 eV/Å. A learned potential proposes how the ions follow a strain or a field, and directions in which it slides are pinned. That can leave one cell's modulus a fifth too high. The moduli are Voigt's averages, an upper bound. Neighbours are counted within 1.32 times the cation's usual distance to its three nearest anions, and their means are over the cations. The mean bond length averages each kind of bond's median. The formation energy is from the elements' crystals and molecules, whose runs had their own cutoff and k-meshes, with no correction. The electrons' responses are plain r²SCAN's. The spectrum is of independent electrons on a finer mesh, with the empty bands raised by HSE06's shift. Tauc's line is fitted where α is 30,000 to 200,000 per cm, and no gap is given where it ends well below the cells' lowest transitions. The index is at 633 nm, from ε∞ in a finite field, with that spectrum's dispersion.", "check_against_measurements": {"summary": "Against measurements on dense films and bulk glasses of oxides and oxynitrides, this method's mean error, and its root-mean-square error in a change, were: density 1% low and 5% (45 cases); Young's modulus 18% low and 21% (29 cases); index 1% high and 3% (34 cases); dielectric constant κ 3% low and 37% (76 cases); Tauc gap 13% low and 23% (31 cases, and 1 with no value). Over amorphous materials of all sorts, they were 1% high and 2% for 50 bond lengths, and 1% high and 13% for 53 coordination numbers. No formation energy or thermal conductivity was compared.", "properties": {"density": {"bar": "met", "least_change_taken_as_resolved": "12%"}, "Young's modulus": {"bar": "missed, with an error in a change of 21% (23% among films), against a bar of 11% and 64% for predicting no change", "least_change_taken_as_resolved": "26%"}, "refractive index": {"bar": "missed, with an error in a change of 4.1% among films, against a bar of 3.5% and 19% for predicting no change", "least_change_taken_as_resolved": "7%"}, "dielectric constant κ": {"bar": "missed, with an error in a change of 37% (45% among films), against a bar of 15% and 90% for predicting no change", "least_change_taken_as_resolved": "57%"}, "Tauc gap": {"bar": "missed, with an error in a change of 23%, against a bar of 9% and 39% for predicting no change", "least_change_taken_as_resolved": "26%"}, "mean bond length": {"bar": "missed, with an error in a change of 2.7% among films, against a bar of 2% and 22% for predicting no change", "least_change_taken_as_resolved": "4%"}, "mean coordination number": {"bar": "missed, with an error in a change of 13% (15% among films), against a bar of 10% and 69% for predicting no change", "least_change_taken_as_resolved": "17%"}}}, "atoms_in_the_cell": {"Hf": 24, "O": 68, "Ti": 10}, "density_g_per_cm3": 8.116, "youngs_modulus_gpa": 151.44, "mean_coordination": 6.265, "mean_bond_length_angstrom": 2.068, "formation_energy_ev_per_atom": -3.619, "bulk_modulus_gpa": 149.573, "shear_modulus_gpa": 56.879, "failures": [], "structure_from_the_learned_potential": {"cubic_cell_side_angstrom": 10.636, "positions_angstrom": {"Hf": [[8.354, 5.47, 2.66], [0.965, 4.009, 6.099], [5.585, 4.466, 4.055], [10.01, 0.05, 0.96], [4.6, 1.367, 4.843], [5.529, 5.387, 10.554], [9.414, 0.412, 5.346], [1.165, 7.52, 10.403], [5.077, 7.731, 2.856], [2.891, 5.463, 1.877], [10.127, 2.644, 8.679], [4.686, 3.69, 7.115], [2.662, 1.541, 8.622], [6.555, 0.983, 7.635], [3.699, 8.724, 8.243], [8.151, 7.563, 10.362], [3.65, 10.136, 1.076], [8.555, 8.768, 3.084], [3.473, 6.545, 5.738], [1.474, 1.679, 3.126], [2.235, 4.708, 9.133], [7.709, 3.111, 0.074], [6.417, 8.992, 5.659], [4.094, 2.606, 1.177]], "O": [[3.485, 1.479, 2.948], [3.718, 6.128, 3.708], [5.268, 0.88, 1.375], [4.428, 6.641, 1.166], [2.506, 10.329, 7.808], [4.527, 4.175, 2.374], [7.235, 7.457, 6.623], [8.038, 5.159, 7.607], [0.326, 4.714, 8.163], [4.494, 1.601, 7.142], [10.625, 1.919, 1.683], [1.254, 5.401, 0.266], [5.396, 9.584, 7.454], [6.413, 7.028, 9.479], [6.348, 6.101, 3.057], [10.273, 7.489, 6.958], [6.651, 2.944, 6.627], [9.618, 3.723, 10.351], [0.091, 10.202, 6.833], [7.475, 5.254, 0.481], [8.224, 9.479, 0.753], [7.65, 4.597, 4.524], [2.102, 3.432, 1.864], [5.735, 3.276, 0.162], [0.087, 9.195, 10.045], [5.471, 9.06, 1.017], [9.826, 6.702, 9.63], [7.962, 2.395, 8.858], [8.013, 3.462, 2.192], [8.538, 9.274, 5.098], [9.289, 6.951, 3.93], [9.88, 5.21, 5.891], [1.289, 2.911, 9.802], [8.289, 7.252, 1.701], [3.152, 1.175, 10.58], [1.574, 10.476, 1.764], [2.261, 6.813, 8.957], [5.335, 5.372, 5.941], [5.593, 4.803, 8.596], [4.156, 3.285, 5.118], [3.636, 3.241, 8.766], [6.071, 2.343, 3.626], [1.513, 5.909, 5.174], [2.585, 8.235, 6.541], [8.414, 0.32, 7.231], [1.164, 3.071, 4.448], [3.403, 9.019, 2.772], [1.033, 8.453, 4.569], [0.624, 0.349, 4.464], [6.583, 8.96, 3.468], [10.368, 8.974, 2.111], [4.535, 7.025, 7.551], [7.928, 1.284, 1.014], [2.834, 4.815, 6.993], [3.002, 8.933, 10.214], [8.851, 0.224, 3.088], [1.348, 2.337, 7.36], [8.573, 2.175, 4.681], [4.83, 7.981, 4.959], [8.382, 8.853, 8.795], [3.099, 0.091, 5.182], [10.028, 0.798, 9.562], [6.194, 0.344, 9.512], [9.726, 2.858, 6.679], [10.258, 4.819, 2.248], [3.583, 4.593, 0.095], [1.731, 7.312, 1.774], [6.275, 0.408, 5.52]], "Ti": [[1.772, 9.857, 5.967], [0.357, 3.784, 1.016], [9.727, 9.903, 8.428], [10.595, 6.913, 5.239], [1.472, 8.838, 2.821], [6.272, 6.37, 7.633], [6.589, 10.52, 0.517], [9.66, 6.002, 7.829], [8.219, 3.785, 6.062], [7.765, 1.891, 3.048]]}}, "structure_relaxed_by_dft": {"cubic_cell_side_angstrom": 10.618, "positions_angstrom": {"Hf": [[8.345, 5.464, 2.658], [0.973, 4.003, 6.085], [5.558, 4.47, 4.044], [9.991, 0.055, 0.935], [4.59, 1.37, 4.825], [5.514, 5.382, 10.55], [9.402, 0.425, 5.333], [1.167, 7.508, 10.402], [5.066, 7.72, 2.862], [2.883, 5.454, 1.885], [10.112, 2.636, 8.647], [4.678, 3.687, 7.107], [2.667, 1.542, 8.611], [6.538, 0.982, 7.618], [3.696, 8.712, 8.245], [8.136, 7.545, 10.352], [3.646, 10.126, 1.093], [8.545, 8.758, 3.083], [3.467, 6.536, 5.741], [1.469, 1.675, 3.1], [2.237, 4.708, 9.117], [7.703, 3.11, 0.063], [6.424, 8.976, 5.649], [4.097, 2.608, 1.159]], "O": [[3.483, 1.463, 2.931], [3.721, 6.089, 3.716], [5.275, 0.881, 1.377], [4.395, 6.64, 1.169], [2.508, 10.309, 7.805], [4.535, 4.181, 2.344], [7.222, 7.42, 6.598], [8.027, 5.145, 7.61], [0.326, 4.69, 8.139], [4.488, 1.597, 7.131], [10.599, 1.921, 1.672], [1.261, 5.399, 0.265], [5.405, 9.565, 7.445], [6.393, 7.023, 9.474], [6.334, 6.092, 3.031], [10.249, 7.476, 6.958], [6.638, 2.948, 6.606], [9.608, 3.72, 10.32], [0.093, 10.2, 6.817], [7.473, 5.251, 0.469], [8.216, 9.463, 0.751], [7.626, 4.604, 4.509], [2.103, 3.421, 1.856], [5.734, 3.277, 0.154], [0.074, 9.175, 10.028], [5.463, 9.041, 1.03], [9.815, 6.684, 9.626], [7.949, 2.384, 8.827], [7.995, 3.458, 2.183], [8.549, 9.255, 5.095], [9.271, 6.93, 3.925], [9.853, 5.186, 5.874], [1.29, 2.902, 9.78], [8.274, 7.245, 1.705], [3.163, 1.169, 10.561], [1.571, 10.466, 1.75], [2.246, 6.808, 8.936], [5.321, 5.367, 5.938], [5.584, 4.796, 8.59], [4.135, 3.282, 5.107], [3.637, 3.237, 8.758], [6.048, 2.357, 3.613], [1.507, 5.898, 5.179], [2.589, 8.221, 6.541], [8.392, 0.303, 7.21], [1.142, 3.053, 4.435], [3.387, 8.996, 2.779], [1.038, 8.432, 4.58], [0.626, 0.335, 4.436], [6.575, 8.946, 3.469], [10.349, 8.965, 2.106], [4.517, 7.009, 7.555], [7.934, 1.284, 0.988], [2.831, 4.811, 6.987], [2.993, 8.913, 10.218], [8.822, 0.233, 3.087], [1.353, 2.336, 7.345], [8.533, 2.183, 4.667], [4.827, 7.964, 4.958], [8.355, 8.823, 8.778], [3.107, 0.081, 5.18], [10.009, 0.793, 9.537], [6.161, 0.354, 9.499], [9.716, 2.832, 6.646], [10.244, 4.813, 2.236], [3.575, 4.581, 0.095], [1.71, 7.293, 1.796], [6.266, 0.41, 5.503]], "Ti": [[1.774, 9.833, 5.962], [0.359, 3.774, 1.0], [9.702, 9.875, 8.4], [10.564, 6.9, 5.241], [1.456, 8.829, 2.829], [6.25, 6.36, 7.627], [6.582, 10.497, 0.516], [9.64, 5.986, 7.837], [8.214, 3.781, 6.036], [7.74, 1.89, 3.033]]}}, "run_times": ["melt and quench on the learned potential PET-MAD-S 1.6 (with VASP's single points, to correct its pressure), 6 runs (99 to 102 atoms): 6,252 to 10,474 s each on 4 vCPUs (AMD EPYC, Intel Xeon).", "r²SCAN+rVV10 relaxation in VASP, 6 runs (99 to 102 atoms): 372 to 6,483 s each on 16 vCPUs (AMD EPYC, Intel Xeon).", "r²SCAN response to a field in VASP, 4 runs (99 to 102 atoms): 925 to 2,317 s each on 16 vCPUs (AMD EPYC, Intel Xeon).", "r²SCAN+rVV10 force constants in VASP, 4 runs (99 to 102 atoms): 804 to 1,888 s each on 16 vCPUs (AMD EPYC, Intel Xeon).", "r²SCAN+rVV10 elastic constants in VASP, 6 runs (99 to 102 atoms): 1,114 to 3,709 s each on 16 vCPUs (AMD EPYC, Intel Xeon).", "HSE06 levels in VASP, 4 runs (99 to 102 atoms): 172 to 337 s each on 16 vCPUs (AMD EPYC, Intel Xeon).", "r²SCAN optical spectrum in VASP, 4 runs (99 to 102 atoms): 624 to 824 s each on 16 vCPUs (AMD EPYC, Intel Xeon)."]}